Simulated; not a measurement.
{"property": "core-level binding energies and their shifts (XPS)", "surface": "bare hexagonal La₂O₃(0001)", "species": "iPrOH (isopropanol), adsorbed whole. Its O is bonded to 1 La of the surface; 1 of its H is bonded to 1 La of the surface. It donates 1 hydrogen bond.", "structure_from": "r²SCAN+rVV10 in our DFT code relaxed it, after a search with a learned potential. It's the lowest structure found in which the adsorbate stays whole, and its reactions, which may lead lower, weren't searched for. In that functional it lies at -0.89 eV from the clean slab and the free adsorbate.", "series": ["Core levels after adsorption of water and the alcohols, ROH, on bare hexagonal La₂O₃(0001), changing the group R", "Core levels after adsorption of iPrOH on bare oxides, changing the oxide"], "slab": "The slab was cut from the bulk crystal, with 2 layers of five planes, of which the lowest is held. Its back is bare and relaxed. Here its cell has 55 O, 36 La, 3 C and 8 H in all, on 1.20 nm², which makes 0.83 of the added species per nm².", "definition": "A binding energy is the energy that takes one electron out of that atom's core shell, with the other electrons relaxed and the nuclei held, as in the main line of an X-ray photoelectron spectrum (XPS). It counts from the clean face's vacuum level, with the substrate's own lines held where they are on the clean face, as spectra are aligned in practice. A measured spectrum counts from the sample's Fermi level, and so lies several eV lower, so it's the distances between the lines here, the substrate's included, that compare with one. A shift is this line less the other, so that a positive one is a higher binding energy. Its initial-state part is the change in the depth of the shell's Kohn–Sham level without a hole, and its final-state part is the rest, which is negative where the hole is better screened. Satellites, multiplets and vibrations are left out.", "method": "Plane-wave PAW DFT in VASP 6.6.1, in r²SCAN, HSE06 and PBEsol, all on that one structure, with a cutoff of 450 eV, real-space projectors, Gaussian smearing of 0.05 eV, the Γ point, and the Coulomb kernel cut off across the vacuum. The PAW files are O, La, C and H. Each energy is the difference of two self-consistent total energies, with and without the hole (ΔSCF). The hole is spherical and has no spin, and the rest of the core is frozen. The runs have no spin. The electron leaves the slab. Our own classical correction turns the thin slab, with a hole in every cell, into a thick solid with one hole. It treats the hole as a charge in a layered dielectric (after Komsa and Pasquarello, Phys. Rev. Lett. 110, 095505, 2013), whose permittivity is the slab's own answer to a field in r²SCAN. With a hole the bands' fillings are held, with few or no empty bands, so VASP's warnings of too few bands and of their order are expected. The energy is minimised until a step gains under 3 meV, or for at most 16 steps (twice, if those still gain over 30), in PBEsol from the ground state's orbitals, and then in each other functional from the last one's. That aims at the state which grows out of the ground state, though where the hole pulls an empty level down, electrons can drift into it. Charges are Bader's, from critic2, and count the hole's own. They're only a rough guide to a shift, since a hole makes its atom's basin swell, and the border between two atoms of one element moves easily. So a species' gain of Bader electrons overstates what the hole draws from the slab, most of all where its atom is bonded to the surface. A bond here is a distance within about 0.4 Å of the sum of two covalent radii.", "scale": "The calculation gives only differences, so each functional is made to match one measured line of each element, which no shift depends on: O 1s at 539.9 eV in H2O gas (as given by Ozaki et al., 2016); C 1s at 290.84 eV in CH4 gas (as given by Wang and Chong, 2025).", "known_errors": "Our lab check was on OH, water and small molecules on oxides, half of them on TiO₂. r²SCAN missed 14 measured shifts between two lines of one element in one sample by 0.30 eV on average, or 11% of their mean size (HSE06 by 0.31 eV and PBEsol by 0.29 eV), and by 1.1 at most, and had the right sign in 14 of the 14 of 0.2 eV or more. It missed 4 distances between lines of unlike elements by 0.34 eV on average, or 0.16% (HSE06 by 0.26 eV and PBEsol by 0.53 eV), and by 0.5 at most. That met our own marks. It had no case like this one, with such a species on this sort of substrate, so these values' errors may be larger. On the molecules by which we chose the PAW files, r²SCAN's shifts differed on average from those of all-electron PySCF, whose whole core relaxes, by 0.03 eV for O (2%; 8 molecules; 0.05 eV in the final-state part alone) and 0.05 eV for C (1%; 10 molecules; 0.03 eV in the final-state part alone). In tests on a few insulators and semiconductors, a line moved by 0.03 eV on average and 0.16 at most with the holes twice as far apart, at the same coverage (21 holes, in PBEsol); by 0.03 eV on average and 0.10 at most with a thicker slab (9 holes, in PBEsol); by 0.01 eV on average and 0.08 at most with a finer k-mesh (15 holes, in PBEsol); by 0.03 eV on average and 0.13 at most with a cutoff of 600 eV and exact projectors (9 holes, in r²SCAN). Between our thin slabs of one compound, the distance of the substrate's own lines from each other varies by up to about 0.4 eV (0.7 in SrTiO₃). No shift of a surface species from a free molecule was checked against measurements, and such a one also has the error of the face's vacuum level. The lines are for this coverage, and include the field of the species in the other cells. In three PBEsol tests outside metals, a quarter of the coverage moved a line by 0.14 to 0.37 eV, or 14 to 27% of the species' change to the vacuum level. A line also depends on its structure: bonds 0.02 Å shorter moved one molecule's Hf 4f by 0.22 eV.", "not_calculated": "La's line, which charge transfer splits in two.", "substrate": {"about": "Its own lines are of a hole on one atom near the clean slab's middle, which is only 5 Å under its outermost atoms, moved by their initial-state shifts to the mean of that element's atoms there.", "doubt": "The energy of the hole in O was slow to settle, so such a line, and the shifts from it, are less sure.", "binding_energy_eV": {"O 1s": {"r²SCAN": 533.14, "HSE06": 533.09, "PBEsol": 533.43}}, "electronic_permittivity_in_the_slab's_middle_in_r²SCAN": 4.4, "change_of_the_vacuum_level_from_the_clean_face's_in_r²SCAN_eV": -0.04}, "lines": [{"line": "O 1s", "atom": "O1", "which_is": "O in iPrOH, bonded to H and C, and to La of the surface", "atoms_like_it_with_itself": 1, "bond_lengths_ang": {"H": [1.0], "C": [1.43], "surface La": [2.66]}, "hydrogen_bonds": ["donated to O, 1.66 Å from the H"], "height_over_the_clean_face's_outermost_heavy_atom_ang": 2.0, "doubt": "Its energy was slow to settle, as La₂O₃'s is without a hole too, and so is a little less sure.", "binding_energy_eV": {"r²SCAN": 536.69, "HSE06": 536.71, "PBEsol": 536.72}, "shifts": [{"from": "the substrate's own line", "eV": {"r²SCAN": 3.55, "HSE06": 3.62, "PBEsol": 3.29}, "initial-state_part_in_r²SCAN_eV": 1.83, "final-state_part_in_r²SCAN_eV": 1.72}, {"from": "free iPrOH's O bonded to H and C", "eV": {"r²SCAN": -1.81, "HSE06": -1.78, "PBEsol": -1.84}, "initial-state_part_in_r²SCAN_eV": 0.03, "final-state_part_in_r²SCAN_eV": -1.84}], "in_r²SCAN": {"bader_charge_without_and_with_the_hole_e": [-1.25, -0.75], "species'_gain_of_bader_electrons_with_the_hole": 0.17, "correction_for_the_hole's_images_already_included_eV": 3.24}}, {"line": "C 1s", "atom": "C2", "which_is": "C in iPrOH, bonded to H, O and 2 C", "atoms_like_it_with_itself": 1, "bond_lengths_ang": {"H": [1.1], "O": [1.43], "C": [1.51, 1.52]}, "height_over_the_clean_face's_outermost_heavy_atom_ang": 2.7, "doubt": "Its energy was slow to settle, as La₂O₃'s is without a hole too, and so is a little less sure.", "binding_energy_eV": {"r²SCAN": 291.11, "HSE06": 291.2, "PBEsol": 291.09}, "shifts": [{"from": "free iPrOH's C bonded to H, O and 2 C", "eV": {"r²SCAN": -1.14, "HSE06": -1.11, "PBEsol": -1.22}, "initial-state_part_in_r²SCAN_eV": 0.12, "final-state_part_in_r²SCAN_eV": -1.26}], "in_r²SCAN": {"bader_charge_without_and_with_the_hole_e": [0.55, -0.57], "species'_gain_of_bader_electrons_with_the_hole": 0.12, "correction_for_the_hole's_images_already_included_eV": 3.37}}, {"line": "C 1s", "atom": "C3", "which_is": "C in iPrOH, bonded to 3 H and C", "atoms_like_it_with_itself": 2, "bond_lengths_ang": {"H": [1.09, 1.09, 1.09], "C": [1.51]}, "height_over_the_clean_face's_outermost_heavy_atom_ang": 3.4, "doubt": "Its energy was slow to settle, as La₂O₃'s is without a hole too, and so is a little less sure.", "binding_energy_eV": {"r²SCAN": 289.58, "HSE06": 289.62, "PBEsol": 289.54}, "shifts": [{"from": "free iPrOH's C bonded to 3 H and C (the mean of 2 such atoms, at 290.64 eV in r²SCAN, which lie from 290.56 to 290.73)", "eV": {"r²SCAN": -1.07, "HSE06": -1.04, "PBEsol": -1.14}, "initial-state_part_in_r²SCAN_eV": -0.05, "final-state_part_in_r²SCAN_eV": -1.02}], "in_r²SCAN": {"bader_charge_without_and_with_the_hole_e": [0.04, -1.09], "species'_gain_of_bader_electrons_with_the_hole": 0.09, "range_of_the_like_atoms'_initial-state_shifts_from_this_one_eV": [0.0, 0.15], "correction_for_the_hole's_images_already_included_eV": 3.47}}], "agreement_of_the_functionals": {"shifts_whose_sign_they_agree_on": 4, "shifts_whose_sign_they_disagree_on": 0, "their_mean_span": "0.15 eV, or 8% of the shifts' mean size"}, "clean_face's_top_atoms'_binding_energies_in_r²SCAN_eV": ["O bonded to 3 La, 0.0 Å deep: 533.11", "O bonded to 6 La, 2.1 Å deep: 532.89"], "structure": {"about": "In Å, with z along the outward normal. The atoms with lines are numbered, and the rest of the species and the slab's nearest atoms follow.", "cell_ang": [[11.786, 0.0, 0.0], [-5.893, 10.207, 0.0], [0.0, 0.0, 25.0]], "atoms": ["O1 0.00 0.00 0.00", "C2 -0.65 -1.06 0.71", "C3 0.43 -1.89 1.38", "C -1.65 -0.48 1.70", "H -1.13 0.15 2.43", "H -2.40 0.13 1.19", "H -2.17 -1.28 2.23", "H -1.20 -1.69 -0.01", "H 1.11 -2.28 0.62", "H 0.99 -1.27 2.08", "H -0.01 -2.72 1.92", "H -0.70 0.51 -0.50", "O -1.37 0.98 -1.94", "La 0.69 -0.21 -2.56", "O 0.67 -2.50 -2.07", "O -3.26 -2.46 -2.01", "La -1.31 -3.61 -2.63", "La -3.28 -0.20 -2.64", "La -1.30 3.23 -2.63", "O 2.66 0.95 -2.09"]}, "run_times": ["the ground state of a slab in VASP, in PBEsol and then r²SCAN and then HSE06, with its answer to a field (102 atoms): 3,324 s on 16 vCPUs (AMD EPYC).", "a core hole of a slab in VASP, in PBEsol and then r²SCAN and then HSE06, 3 runs (102 atoms): 1,303 to 2,349 s each on 16 vCPUs (AMD EPYC)."]}